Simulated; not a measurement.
{"material": "amorphous SiO₂/largely crystalline HfO₂ with an oxide layer of 75% Nd and 25% Sm", "family": "dipole layers between amorphous silica and largely crystalline hafnia", "design": {"dopant": "Sm", "codopant": "Nd", "share": 75}, "added_cations_1e14_per_cm2": {"Nd": 5.44, "Sm": 1.81}, "method": "Learned potentials made this structure. NEP89 quenched the two films, and PET-MAD relaxed them, and then, with every mass set to 25 u, melted the middle of the stack at 5000 K, held it at 3200 K for 4.5 ps, cooled it to 1400 K in 9 ps and then to 100 K, and relaxed it. r²SCAN in our DFT code at 500 eV (PAW, Γ point, dipole correction) then relaxed it for up to 12 steps, towards 0.12 eV/Å. Atoms tagged 0 stayed where the potentials put them, and those tagged 2 moved as one body. The undoped stacks' and crystalline oxides' values were calculated beforehand in our DFT code, with the same PAW files. A threshold shift is the vacuum step of a blank, which is the same stack with a layer of HfO₂, less this stack's. The learned potential is poor for open 4f shells, so it melted La in place of Nd, and only the DFT relaxation tells the two apart. There Nd is trivalent, with its 4f electrons held in the core, so their levels are left out of the gap. The learned potential is poor for open 4f shells, so it melted Y in place of Sm, and only the DFT relaxation tells the two apart. There Sm is trivalent, with its 4f electrons held in the core, so their levels are left out of the gap.", "check_against_measurements": "This method missed its check: for six elements, differences between mean shifts were 0.32 V off, where 0.25 was allowed and predicting no change gives 0.44. That supports a large change's direction, and not its size. The other quantities are unchecked. No measured shift was compared for Nd. No measured shift was compared for Sm.", "limits": "There is no silicon channel, gate metal or fixed charge, and the layer was put at the interface by hand. The potentials have no explicit long-range electrostatics. PET-MAD's energies favour large dipoles more than r²SCAN's do, so it probably exaggerates differences between layers. The slab's free faces can set its gap. The melt's height is fixed by an assumed volume for each oxide, which the added thickness mostly repeats.", "note": "This is one small glass. Its step scatters from glass to glass by 0.6 to 1.2 V, depending on the layer, so only the mean of many is a prediction. A state's shares are as our DFT code divides it among the atoms, and another division would give other shares.", "caution": "Some of these results are doubtful; see the notes after them.", "zero_of_the_shifts": "The blank only adds HfO₂ to HfO₂, which should shift nothing, yet its vacuum step lies 0.26 ± 0.05 V from that of the stack with no layer, for an unknown cause. So the zero of these shifts is unsure by about that much, and those from the blank were mostly more negative than the measured ones.", "threshold_shift_of_all_cells_V": {"mean": -0.48, "standard_error": 0.07, "cells": 128, "mean_from_the_stack_with_no_layer": -0.215}, "r2SCAN": {"vacuum_step_hafnia_less_silica_eV": -0.593, "slab_gap_eV": 4.249, "highest_filled_state_shares": {"Si": 0.0, "O": 0.95, "Hf": 0.03, "Nd": 0.01, "Sm": 0.0}, "lowest_empty_state_shares": {"Si": 0.0, "O": 0.41, "Hf": 0.59, "Nd": 0.0, "Sm": 0.0}, "threshold_shift_V": -1.382, "largest_force_left_eV_per_angstrom": 0.09, "dopants": {"Nd": {"effective_coordination_number": 5.29, "oxygen_bond_angstrom": 2.366, "share_of_its_oxygens_on_Si": 0.57, "share_of_its_oxygens_on_Hf": 0.53}, "Sm": {"effective_coordination_number": 6.66, "oxygen_bond_angstrom": 2.408, "share_of_its_oxygens_on_Si": 0.64, "share_of_its_oxygens_on_Hf": 0.5}}, "Si_O_Si_bridges": 40, "oxygens_on_one_Si": 16, "O_O_bonds": 0}, "structure_from_the_learned_potentials": {"cell_angstrom": [10.5, 10.5, 30.0], "elements": "Si Si O O O Si O Si Si O O Si O O Si O O O O O O Si O O Si Si Si Si O O O Si O O O O Si O Si O O O O O Si O O O Si O O Si O Si O O Si O O O Si O Si O O O O O Si O Si O O O O Hf O Hf O Hf O O Hf O Hf Hf O O Hf O O O Hf O Hf O Hf O O O Hf O Hf O Hf Hf O Hf O O O O O O O O O O O O Hf O O O O Hf Hf O O Hf O O O Hf Hf Hf O Hf O O Hf O O O O O O O O O Nd Nd Sm O Nd O Nd Nd Sm Nd O O O O", "tags": "01101100010001111011011010111101100111011111110010010011101000001100010021211111222212222112121221111122111221211121212122121212122221222111221111111111111111111111", "positions_angstrom": [[5.265, 9.789, 6.487], [7.569, 5.743, 9.516], [7.279, 4.352, 18.531], [4.364, 3.748, 6.892], [8.572, 5.017, 10.581], [3.109, 4.945, 16.905], [2.082, 4.79, 7.543], [4.171, 7.804, 8.501], [0.012, 1.104, 7.214], [1.095, 9.021, 14.771], [4.382, 6.175, 8.22], [0.307, 8.926, 6.223], [2.952, 1.602, 7.697], [10.478, 1.997, 19.429], [0.183, 7.983, 10.955], [9.762, 0.091, 14.037], [6.232, 8.33, 12.561], [5.263, 8.869, 7.865], [0.054, 3.961, 11.778], [10.103, 7.037, 17.333], [6.665, 4.502, 9.013], [3.106, 8.088, 11.17], [1.8, 2.935, 9.42], [0.81, 10.486, 6.326], [0.572, 9.782, 13.457], [8.231, 9.89, 6.46], [8.1, 6.332, 14.662], [6.624, 6.892, 12.109], [6.777, 0.761, 12.718], [8.03, 1.47, 15.463], [0.596, 0.721, 8.712], [5.693, 1.898, 12.548], [7.938, 6.315, 12.927], [3.448, 6.298, 5.852], [4.139, 8.991, 5.561], [6.556, 6.563, 15.158], [2.986, 0.35, 11.911], [6.269, 2.81, 11.202], [2.056, 1.378, 9.03], [0.288, 6.385, 10.91], [9.422, 8.353, 10.013], [9.052, 7.584, 14.977], [6.758, 6.75, 10.487], [5.52, 5.714, 12.534], [10.221, 4.921, 10.576], [3.472, 4.448, 13.188], [1.498, 8.148, 5.432], [10.365, 4.466, 9.019], [9.515, 1.526, 14.85], [6.758, 9.815, 5.801], [2.825, 8.132, 7.642], [5.628, 3.555, 9.894], [8.307, 6.558, 8.312], [2.994, 7.885, 6.035], [4.231, 8.121, 10.04], [2.721, 0.64, 10.316], [4.05, 5.245, 11.923], [8.932, 0.849, 6.851], [10.433, 8.757, 12.36], [9.318, 9.075, 5.534], [3.603, 5.219, 7.112], [0.397, 2.699, 7.104], [4.455, 2.186, 7.499], [5.073, 0.924, 6.662], [4.382, 4.43, 10.537], [1.67, 8.43, 10.498], [5.297, 2.321, 8.898], [10.45, 8.149, 7.641], [1.056, 3.74, 8.212], [3.143, 6.578, 11.745], [9.045, 8.014, 8.471], [8.076, 9.159, 7.893], [2.094, 5.678, 24.508], [6.31, 9.733, 16.024], [9.09, 5.678, 24.505], [0.221, 5.773, 20.436], [9.769, 2.579, 13.684], [3.783, 1.594, 17.072], [2.076, 4.476, 20.932], [7.23, 0.246, 20.43], [9.083, 2.869, 24.564], [2.089, 0.428, 24.514], [0.341, 1.72, 24.142], [0.345, 0.466, 22.559], [9.1, 8.357, 18.327], [9.097, 9.557, 23.045], [9.095, 0.429, 24.516], [0.34, 3.192, 22.756], [3.842, 6.968, 24.141], [1.915, 1.904, 17.709], [0.625, 9.564, 18.85], [5.592, 8.118, 24.568], [5.983, 2.962, 19.141], [5.588, 0.428, 24.501], [3.635, 5.742, 20.322], [7.35, 0.461, 22.558], [2.093, 4.306, 23.037], [0.436, 4.539, 18.857], [3.955, 2.409, 19.157], [3.144, 4.772, 18.526], [7.379, 0.456, 17.167], [7.731, 1.702, 18.971], [9.088, 4.303, 23.039], [7.328, 5.714, 22.559], [1.84, 3.043, 19.352], [3.942, 0.683, 20.462], [5.924, 3.025, 13.697], [5.585, 4.308, 23.041], [2.094, 2.87, 24.565], [3.688, 3.547, 16.181], [2.092, 8.12, 24.567], [9.099, 4.642, 20.93], [0.684, 6.091, 14.055], [5.53, 9.736, 20.946], [7.347, 8.438, 22.756], [9.111, 10.042, 20.871], [5.587, 5.676, 24.519], [7.456, 7.2, 18.106], [3.83, 0.459, 22.553], [9.198, 9.985, 17.013], [5.593, 9.55, 23.038], [5.585, 2.868, 24.565], [2.258, 9.681, 20.873], [3.843, 8.435, 22.748], [7.195, 9.64, 18.735], [3.837, 1.719, 24.135], [0.477, 0.363, 20.431], [3.839, 3.182, 22.74], [5.369, 4.61, 20.594], [7.341, 6.968, 24.143], [0.345, 8.438, 22.746], [0.347, 5.716, 22.554], [7.335, 3.188, 22.746], [0.716, 7.167, 15.724], [0.345, 6.972, 24.137], [2.094, 9.556, 23.039], [3.846, 5.712, 22.557], [2.518, 8.537, 19.039], [5.805, 1.72, 20.693], [8.502, 4.79, 14.924], [7.338, 1.722, 24.137], [9.097, 8.118, 24.568], [4.316, 7.315, 19.272], [9.442, 7.256, 20.047], [2.124, 1.653, 20.765], [1.665, 5.282, 16.283], [1.588, 0.395, 12.78], [4.135, 1.402, 12.375], [1.919, 6.961, 20.189], [3.711, 10.24, 18.637], [9.284, 3.392, 17.875], [7.334, 6.068, 20.155], [1.105, 10.462, 16.719], [4.222, 5.994, 16.379], [1.206, 4.058, 14.04], [2.112, 8.179, 17.119], [7.47, 9.513, 14.013], [5.525, 7.858, 17.17], [5.177, 4.761, 14.766], [8.189, 3.769, 12.75], [3.063, 0.371, 15.84], [5.814, 1.901, 17.338], [0.073, 1.874, 15.992], [3.461, 9.309, 12.161]]}, "structure_after_r2SCAN": {"cell_angstrom": [10.5, 10.5, 30.0], "elements": "Si Si O O O Si O Si Si O O Si O O Si O O O O O O Si O O Si Si Si Si O O O Si O O O O Si O Si O O O O O Si O O O Si O O Si O Si O O Si O O O Si O Si O O O O O Si O Si O O O O Hf O Hf O Hf O O Hf O Hf Hf O O Hf O O O Hf O Hf O Hf O O O Hf O Hf O Hf Hf O Hf O O O O O O O O O O O O Hf O O O O Hf Hf O O Hf O O O Hf Hf Hf O Hf O O Hf O O O O O O O O O Nd Nd Sm O Nd O Nd Nd Sm Nd O O O O", "tags": "01101100010001111011011010111101100111011111110010010011101000001100010021211111222212222112121221111122111221211121212122121212122221222111221111111111111111111111", "positions_angstrom": [[5.265, 9.789, 6.487], [7.564, 5.742, 9.514], [7.166, 4.154, 18.493], [4.364, 3.748, 6.892], [8.559, 5.013, 10.591], [3.144, 4.826, 16.853], [2.082, 4.79, 7.543], [4.171, 7.804, 8.501], [0.012, 1.104, 7.214], [1.113, 8.835, 14.653], [4.382, 6.175, 8.22], [0.307, 8.926, 6.223], [2.952, 1.602, 7.697], [10.44, 1.765, 19.424], [0.164, 7.969, 10.961], [9.867, 0.101, 14.171], [6.218, 8.389, 12.483], [5.263, 8.869, 7.865], [0.036, 3.901, 11.774], [10.042, 6.943, 17.242], [6.665, 4.502, 9.013], [3.085, 8.064, 11.159], [1.805, 2.936, 9.415], [0.81, 10.486, 6.326], [0.591, 9.76, 13.448], [8.231, 9.89, 6.46], [7.924, 6.443, 14.582], [6.582, 6.943, 12.053], [6.851, 0.675, 12.619], [7.845, 1.214, 15.313], [0.596, 0.721, 8.712], [5.786, 1.824, 12.48], [7.907, 6.366, 12.856], [3.448, 6.298, 5.852], [4.139, 8.991, 5.561], [6.433, 6.922, 15.049], [3.011, 0.327, 11.903], [6.36, 2.8, 11.167], [2.056, 1.378, 9.03], [0.264, 6.364, 10.945], [9.418, 8.339, 10.003], [8.983, 7.586, 14.925], [6.73, 6.767, 10.435], [5.51, 5.733, 12.5], [10.21, 4.895, 10.592], [3.448, 4.414, 13.159], [1.498, 8.148, 5.432], [10.365, 4.466, 9.019], [9.372, 1.516, 14.918], [6.758, 9.815, 5.801], [2.825, 8.132, 7.642], [5.657, 3.543, 9.898], [8.307, 6.558, 8.312], [2.994, 7.885, 6.035], [4.211, 8.137, 10.03], [2.722, 0.631, 10.309], [4.048, 5.22, 11.918], [8.932, 0.849, 6.851], [10.392, 8.807, 12.323], [9.318, 9.075, 5.534], [3.603, 5.219, 7.112], [0.397, 2.699, 7.104], [4.455, 2.186, 7.499], [5.073, 0.924, 6.662], [4.397, 4.392, 10.538], [1.65, 8.394, 10.481], [5.297, 2.321, 8.898], [10.45, 8.149, 7.641], [1.056, 3.74, 8.212], [3.131, 6.547, 11.706], [9.045, 8.014, 8.471], [8.076, 9.159, 7.893], [2.026, 5.426, 24.434], [6.144, 9.671, 16.0], [9.021, 5.426, 24.431], [0.172, 5.554, 20.37], [9.694, 2.672, 13.868], [3.717, 1.475, 16.942], [2.022, 4.258, 20.867], [7.136, 0.019, 20.372], [9.014, 2.616, 24.49], [2.02, 0.175, 24.44], [0.272, 1.467, 24.068], [0.276, 0.214, 22.485], [8.994, 8.174, 18.307], [9.028, 9.305, 22.971], [9.026, 0.177, 24.442], [0.272, 2.94, 22.682], [3.773, 6.716, 24.066], [1.863, 1.76, 17.611], [0.544, 9.339, 18.796], [5.523, 7.866, 24.494], [5.876, 2.772, 19.133], [5.519, 0.175, 24.427], [3.575, 5.554, 20.256], [7.281, 0.208, 22.484], [2.024, 4.053, 22.963], [0.42, 4.353, 18.78], [3.877, 2.195, 19.098], [3.087, 4.576, 18.468], [7.265, 0.326, 17.127], [7.645, 1.512, 18.972], [9.019, 4.051, 22.965], [7.259, 5.462, 22.484], [1.801, 2.832, 19.299], [3.867, 0.446, 20.384], [6.018, 2.953, 13.613], [5.516, 4.055, 22.967], [2.026, 2.618, 24.491], [3.675, 3.431, 16.108], [2.023, 7.868, 24.492], [9.041, 4.367, 20.807], [0.303, 5.818, 14.081], [5.451, 9.492, 20.876], [7.278, 8.186, 22.682], [9.029, 9.787, 20.764], [5.519, 5.424, 24.445], [7.371, 7.016, 18.111], [3.761, 0.206, 22.479], [9.057, 9.815, 17.006], [5.524, 9.297, 22.963], [5.516, 2.616, 24.491], [2.192, 9.441, 20.799], [3.774, 8.182, 22.674], [7.017, 9.466, 18.647], [3.768, 1.466, 24.06], [0.418, 0.114, 20.384], [3.77, 2.93, 22.666], [5.313, 4.404, 20.549], [7.273, 6.715, 24.068], [0.276, 8.186, 22.672], [0.278, 5.463, 22.479], [7.266, 2.936, 22.672], [0.641, 7.015, 15.637], [0.276, 6.719, 24.062], [2.025, 9.304, 22.965], [3.778, 5.459, 22.483], [2.452, 8.318, 18.95], [5.702, 1.483, 20.656], [7.857, 4.829, 14.856], [7.269, 1.469, 24.062], [9.028, 7.866, 24.494], [4.244, 7.132, 19.221], [9.368, 7.006, 19.987], [2.068, 1.412, 20.697], [1.77, 5.226, 16.102], [1.604, 0.392, 12.774], [4.207, 1.35, 12.319], [1.848, 6.742, 20.114], [3.634, 10.022, 18.538], [9.194, 3.14, 18.079], [7.302, 5.789, 20.087], [0.963, 10.321, 16.665], [4.33, 5.864, 16.497], [1.262, 3.941, 13.98], [2.062, 8.011, 17.037], [7.388, 9.498, 14.068], [5.486, 7.804, 17.201], [5.383, 4.738, 14.813], [8.181, 3.839, 12.743], [2.941, 0.359, 15.648], [5.741, 1.78, 17.298], [-0.311, 1.865, 16.249], [3.429, 9.272, 12.163]]}, "notes_on_the_results": {"known_limit": "Where our DFT code holds a lanthanide's 4f shell in the core, it uses pslibrary's PAW files with an added f projector. That projector was set by agreement with VASP, so a repeat in VASP isn't wholly independent. "}, "run_times": ["melt and quench of 2 cells with the learned potential PET-MAD, 64 runs (164 atoms): 2,916 to 4,838 s each on 4 vCPUs (AMD EPYC, Intel Xeon).", "r²SCAN relaxation in our DFT code, 128 runs (164 atoms): 154 to 1,115 s each on 16 vCPUs (AMD EPYC, Intel Xeon).", "HSE06 single point in our DFT code, 4 runs (164 atoms): 474 to 1,267 s each on 16 vCPUs (AMD EPYC, Intel Xeon)."]}